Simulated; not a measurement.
{"formula": "Pd5Au2Al", "space_group": "I4/mmm", "property": "relaxed structure and formation energy", "method": {"name": "r²SCAN", "program": "dft", "known_error": "On alloys and other crystals with few anions or none in our tests, it missed measured formation enthalpies by 0.05 eV per atom and volumes by 1.5% on average. Its competing phases and elements may have used one too. Put on one zero, their energies agreed within 0.13 meV per atom in nine of ten, but about one magnetic run in fifty ended in another state."}, "notes": ["A learned potential took the relaxation's first steps, and DFT finished it. No distortion of lower symmetry was looked for, except any that an order of spins or orbitals brings, so the crystal may be unstable against one.", "The values with spin–orbit coupling rest on a further run, with no atom moved. All the others leave it out.", "The hull is built from a list of measured and predicted phases of these elements, in the same method. Most of those were relaxed by a learned potential and then loosely by DFT, which in a few left the potential's cell as it was.", "In our tests the cohesive energies of 22 transition metals missed by 0.4 eV per atom on average, and a compound carries its elements' errors in proportion.", "The states at the Fermi level are averaged over about 0.1 eV.", "A label such as Pd1 counts that element's sites, in the structure's order.", "The formation energy is relative to fcc Pd (ferromagnetic in r²SCAN, unlike the real metal; the moments lower that metal by about 10 meV per Pd atom), fcc Au and fcc Al.", "Our list of phases has no other structure of this formula, so none was compared."], "structure": {"cell": {"a": 3.983, "c": 15.452}, "sites": [["Pd", "2a", 0, 0, 0], ["Pd", "8g", 0, 0.5, 0.1172], ["Au", "4e", 0, 0, 0.2497], ["Al", "2b", 0, 0, 0.5]], "relaxed_in": "r²SCAN", "before_relaxation": {"source": "a calculated one from the Alexandria database", "space_group": "I4/mmm", "cell": {"a": 4.045, "c": 15.43}, "sites": [["Pd", "2a", 0, 0, 0], ["Pd", "8g", 0, 0.5, 0.1167], ["Au", "4e", 0, 0, 0.2495], ["Al", "2b", 0, 0, 0.5]]}}, "values": {"formation_energy_eV_per_atom": -0.373, "energy_above_hull_meV_per_atom": 9, "cohesive_energy_eV_per_atom": 4.24, "band_gap_eV": 0.0, "states_at_fermi_level_per_eV_per_atom": 0.76, "unenhanced_sommerfeld_coefficient_mJ_per_K2_per_mol_of_atoms": 1.78, "density_g_per_cm3": 12.91, "volume_Å3_per_atom": 15.32, "magnetic_order": "none", "formation_energy_with_spin_orbit_eV_per_atom": -0.375, "band_gap_with_spin_orbit_eV": 0.0, "states_at_fermi_level_with_spin_orbit_per_eV_per_atom": 0.71, "dimensions_of_bonding": 3, "is_polar": false, "nearest_neighbours_Å": {"Pd–Al": 2.69, "Pd–Pd": 2.69, "Au–Au": 2.82}, "neighbours": {"Pd1": "8 Pd at 2.69 Å and 4 Al at 2.82 Å [cuboctahedron]", "Pd2": "6 Pd (2 at 2.69 and 4 at 2.82 Å), 2 Al at 2.69 Å and 4 Au at 2.86 Å [cuboctahedron]", "Au": "4 Au at 2.82 Å and 8 Pd at 2.86 Å [cuboctahedron]", "Al": "12 Pd (8 at 2.69 and 4 at 2.82 Å) [cuboctahedron]"}, "shortest_distances_of_other_pairs_Å": {"Au–Al": 3.87, "Al–Al": 3.98}, "lowest_mixture_of_other_formulas": [{"formula": "PdAu", "space_group": "I4_1/amd", "share_of_atoms": 0.444, "formation_energy_eV_per_atom": -0.111, "structure_is_from": "our own calculations"}, {"formula": "Pd8AuAl2", "space_group": "C2/m", "share_of_atoms": 0.306, "formation_energy_eV_per_atom": -0.502, "structure_is_from": "Alexandria"}, {"formula": "Pd13Al5", "space_group": "C2/m", "share_of_atoms": 0.25, "formation_energy_eV_per_atom": -0.714, "structure_is_by_analogy": true}], "energy_above_that_mixture_meV_per_atom": 9}, "notes_on_the_results": {"notes": ["The relaxed crystal is itself among the listed phases, one from Alexandria.", "No lower state came from starting with parallel spins. The first, coarse run had moments, which died in the relaxation."]}, "run_times": {"relaxation_and_ground_state": ["The learned potential PET-MAD, first guess at the structure, which DFT may not use (8 atoms): 13 s on 4 vCPUs (AMD EPYC).", "r²SCAN single point, 5 runs (8 atoms): from 6 s (243 k-points, light settings) to 17 s (800 k-points) on 4 vCPUs (AMD EPYC), summing to 53 s.", "r²SCAN relaxation, 2 runs (8 atoms, 400 k-points, spin-polarised, 6 steps): 15 to 17 s each on 16 vCPUs (AMD EPYC).", "r²SCAN single point with band energies (8 atoms, 400 k-points, bands at 172 k-points): 29 s on 4 vCPUs (AMD EPYC).", "r²SCAN single point with density of states (8 atoms, 144 k-points, 1,152-point k-mesh for the density of states): 13 s on 4 vCPUs (AMD EPYC).", "r²SCAN+SOC single point with density of states (8 atoms, 144 k-points, 1,152-point k-mesh for the density of states): 24 s on 16 vCPUs (Intel Xeon).", "Together these used 22 vCPU-minutes."]}}